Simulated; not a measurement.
{"formula": "MoGe2", "space_group": "I4/mmm", "property": "plasma frequency and Fermi velocity", "method": {"name": "r²SCAN", "program": "The DFT code and BoltzTraP2 26.3.1", "known_error": "In our tests on 28 metals, its plasma frequencies missed the measured ones by 13% in the median and were mostly too high, most of all in the magnets Fe and FeSn, at 1.7 and 2.6 times the measured."}, "notes": ["BoltzTraP2 interpolated the bands from 387 irreducible k-points. The sums over the Fermi surface are at 300 K, without spin–orbit coupling. The plasma frequency is Drude's, unscreened. All electrons are taken to have one mean free path λ, which isn't calculated. Correlations that make electrons heavier are left out.", "The remaining notes are on the crystal's structure and ground state.", "A real form can lie above another if it is made at high pressure or temperature. DFT can also misrank two forms, as r²SCAN puts rutile above anatase, and hcp Co above bcc."], "values": {"plasma_frequency_eV": 2.21, "rms_fermi_velocity_1e5_m_per_s": 5.15, "resistivity_times_mean_free_path_1e-16_ohm_m2": 55.6, "lowest_plasma_frequency_eV": 2.01, "highest_plasma_frequency_eV": 2.57, "resistivity_times_mean_free_path_along_best_axis_1e-16_ohm_m2": 43.3, "resistivity_times_mean_free_path_along_worst_axis_1e-16_ohm_m2": 64.7}, "structure": {"cell": {"a": 3.319, "c": 8.192}, "sites": [["Mo", "2a", 0, 0, 0], ["Ge", "4e", 0, 0, 0.3383]], "relaxed_in": "r²SCAN", "starting_structure": "a calculated one from the Materials Project"}, "ground_state": {"method": "r²SCAN", "program": "dft", "energy_above_hull_meV_per_atom": 47, "magnetic_order": "none"}, "notes_on_the_results": {"notes": ["The plasma frequency is 2.01 eV in the ab plane and 2.57 along c, with a root mean square of 2.21.", "The resistivity times λ is 64.7 × 10⁻¹⁶ Ω m² in the ab plane and 43.3 along c, with a harmonic mean of 55.6.", "The remaining notes are on the crystal's structure and ground state.", "The crystal lies 47 meV per atom above another structure of this formula, a measured one (COD 1528384) in space group Pnma."]}, "run_times": {"this_property": ["r²SCAN single point with band energies, 3 runs (3 atoms, 972 k-points): from 5 s (bands at 153 k-points) to 6 s (bands at 387 k-points) on 4 vCPUs (AMD EPYC), summing to 16 s.", "BoltzTraP2, band interpolation and Boltzmann transport, 2 runs (3 atoms, 3 bands): 9 s (153 irreducible k-points) and 9 s (387 irreducible k-points) on 4 vCPUs (AMD EPYC).", "Together these used 2.3 vCPU-minutes."]}}